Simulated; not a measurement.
{"formula": "PbTeO3", "space_group": "P4_1", "property": "surface energy and band edges", "of": {"face": "(1 1 0)", "termination": "half a plane of Pb2Te2, with O at 0.20 Å beneath it as cut"}, "method": {"name": "r²SCAN on a slab, with HSE06 for the band edges that are marked so", "program": "dft", "known_error": "In our tests on ten faces, ionisation energies were on average 0.4 eV off in HSE06 and 0.8 in r²SCAN, and up to 1.1 and 1.7 too low (MgO), and seven faces' affinities 0.3 and 0.4 eV off on average, and up to 0.9 and 1.2; the surface energy is untested."}, "notes": ["The cut leaves half of one plane on each side, and a face that ends in a whole plane can have very different values.", "The cut breaks 4.4 Pb–O (2.25 to 2.51 Å) and 2.2 Te–O (1.88 Å) bonds per nm², besides 2.2 Pb–O (2.73 Å) contacts, for the two new faces together.", "The slab is bare and stoichiometric. A learned potential (PET-OMat) chose its cut and starting positions, from which r²SCAN relaxed it, with its middle held. A reconstruction may have been missed.", "The remaining notes are on the crystal's structure and ground state.", "The gap in r²SCAN is typically 20 to 30% too narrow, by our tests.", "With spin–orbit coupling a gap in r²SCAN is usually too narrow, so it needn't be nearer the real one than the gap without."], "caution": "Some of these results are doubtful; see the notes after them.", "structure": {"cell": {"a": 5.363, "c": 11.998}, "sites": [["Pb", "4a", 0.2442, 0.2441, 0], ["Te", "4a", 0.2497, 0.2562, 0.4913], ["O", "4a", 0.018, 0.6143, 0.3387], ["O", "4a", 0.0634, 0.8801, 0.9521], ["O", "4a", 0.1215, 0.4773, 0.5976]], "relaxed_in": "r²SCAN", "starting_structure": "a calculated one from the Materials Project", "slab": {"atoms": 100, "thickness_A": 19.0, "surface_cell": {"a": 7.58, "b": 12.0, "gamma": 90.0}}}, "values": {"surface_energy_J_per_m2": 0.37, "ionisation_energy_eV": 5.37, "electron_affinity_eV": 2.19, "ionisation_energy_hse06_eV": 5.77, "electron_affinity_hse06_eV": 1.95, "gap_at_face_eV": 3.18, "tensile_surface_stress_averaged_over_directions_N_per_m": 0.4, "outer_atoms_move_out_from_slab_middle_A": {"Te": -0.43, "Pb": -0.29}}, "ground_state": {"method": "r²SCAN", "program": "dft", "energy_above_hull_meV_per_atom": 0, "magnetic_order": "none"}, "notes_on_the_results": {"notes": ["Relaxing forms new Te–O bonds of 1.86 Å in place of severed ones.", "It moves Pb atoms by up to 1.2 Å, so the values are of a face that has rearranged, and may no longer end as it was cut.", "The values leave out spin–orbit coupling, which takes the crystal's gap from 3.18 to 2.99 eV, and can move both band edges.", "Another cut of this face gives 0.41 J/m²."]}, "run_times": {"this_property": ["The learned potential PET-OMat, first guess at the structure, which DFT may not use (20 atoms): 11 s on 4 vCPUs (AMD EPYC).", "The learned potential PET-OMat, screening and relaxations of candidate slabs, 6 runs: from 1.9 min (at most 128 atoms, 1 face) to 15 min (at most 128 atoms, 13 faces) on 16 vCPUs, summing to 33 min.", "r²SCAN relaxation in a fixed cell, 6 runs (6 k-points, cell with vacuum): from 26 s (40 atoms, 8 steps) to 3.4 min (100 atoms, 7 steps) on 16 vCPUs, summing to 9.2 min.", "r²SCAN single point, 20 runs: from 16 s (40 atoms, 8 k-points, cell with vacuum) to 8.7 min (100 atoms, 44 k-points, cell with vacuum) on 16 vCPUs, summing to 44 min.", "r²SCAN single point, 6 runs: from 21 s (20 atoms, 42 k-points) to 46 s (40 atoms, 6 k-points, cell with vacuum) on 4 vCPUs (AMD EPYC), summing to 2.8 min.", "r²SCAN single point (200 atoms, 30 k-points, cell with vacuum): 8.3 min on 32 vCPUs (AMD EPYC).", "r²SCAN single point with band energies, 3 runs (cell with vacuum): from 61 s (60 atoms, 8 k-points, bands at 18 k-points) to 2.6 min (100 atoms, 6 k-points, bands at 14 k-points) on 16 vCPUs, summing to 5.9 min.", "r²SCAN single point with band energies, 2 runs (20 atoms, bands at 1 k-point): 10 s (16 k-points) and 11 s (18 k-points) on 4 vCPUs (AMD EPYC).", "HSE06 single point with band energies (20 atoms, 16 k-points, bands at 3 k-points): 33 s on 16 vCPUs (AMD EPYC).", "HSE06 single point, 3 runs (cell with vacuum): from 83 s (40 atoms, 6 k-points) to 1.9 min (60 atoms, 4 k-points) on 16 vCPUs (AMD EPYC), summing to 5.0 min.", "Together these used 31 vCPU-hours.", "These runs were for 8 cuts of its faces together."]}}